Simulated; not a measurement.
{"title": "Diffusion of Mo through Al₃Sc, by Al vacancies", "series": ["Guests in Al₃Sc, on the Al site", "Mo in intermetallic compounds, on a host atom's site"], "method": "Plane-wave PAW DFT in our DFT code, in a neutral periodic cell of the ideal crystal, of fixed size, at 0 K, with no zero-point energy or spin–orbit coupling. The learned potential PET-OMat-S 1.0 proposed starting structures, and gives none of the values. r²SCAN relaxed them with quicker settings: a 2×2×2 k-mesh, a smearing of 0.2 eV, coarser grids, larger cores for a host's late metals, and plane waves that fade out around 390 eV. r²SCAN's energies are single points at those structures, on a 6×6×6 mesh (interpolated from a coarser one) with that cutoff at 450 eV and a search for lower electronic and magnetic states, and are extrapolated from a smearing of 0.1 eV to none. PBEsol, RPBE and optB86b-vdW gave single points on the coarse mesh, with spin only where r²SCAN has moments and with those structures stretched to each one's own lattice, and take r²SCAN's correction for the mesh.", "search": "The potential found 12 forms and tried 68 paths between them. r²SCAN then made 13 relaxations, screened the saddles that could matter by single points, and made 4 climbing-image elastic bands, from bent starts. No saddle's vibrations were calculated. The search allows one vacancy, within 5.3 Å of the guest, and at most one host atom on a wrong site, so it leaves out clusters of vacancies. This is diffusion through the perfect lattice, while in a real film grain boundaries are often much faster.", "definitions": "The migration barrier is the highest saddle of the lowest path found on which the guest can travel without end, over the defect's lowest form. The pair has to travel as a whole, so the vacancy must also get round the guest, or leave it and come back. A binding energy is positive where the two attract. The activation energies are the highest saddle over the lone guest on its site, with and without the cost of making the vacancy, and hold at low temperature while few guests are paired. But where a vacancy costs less than the binding energy, most guests on these sites are paired in equilibrium, so the one with equilibrium vacancies counts from the pair, and equals the migration barrier. Clusters aren't allowed for. A guest that prefers another sort of site has to pay that difference too. A removed host atom goes to a reservoir at either of two limits. Each is where the host meets that pure element (face-centred cubic Al; hexagonal close-packed Sc) or, if that comes first, where the other element's vacancies cost nothing. Each method has its own limits, which are named as in r²SCAN. These are outer bounds, which ignore antisites, the host's other compounds and any that the guest would form. A relaxation volume is by how much the defect would swell a free crystal, and directions are on the conventional cell's three axes.", "known_errors": "Against measurements, the main method's activation energies with equilibrium vacancies, taken at a pure element's chemical potential or midway between the two and not at these records' narrower limits, were 51% off on average (2.25 eV, and at worst 101% too high, for Mo in MoSi₂) for 10 cases in TiC, ZrC, NbC, NiAl, MoSi₂, TiSi₂, CoSi₂ and TiN, and 9 were too high. That misses our mark for the values. The other functionals erred alike. The cell's size and the search's limits explain a part. The rest, which wasn't tested, is probably that real samples are off stoichiometry, and diffuse by clusters of defects or along boundaries. So diffusion in a real film may be many decades faster. The barrier wasn't checked apart from the other terms. In tests, a final mesh 1.6 times as dense moved 9 barriers by 0.01 eV on average (0.4% of their size, and 0.03 eV at most), and 21 vacancies' formation energies by 0.03 eV on average (1.4% of their size, and 0.13 eV at most). Cells of twice the size moved 14 barriers by 0.09 eV on average (3.0% of their size, and 0.39 eV at most), and 12 vacancies' formation energies by 0.07 eV on average (2.3% of their size, and 0.29 eV at most). VASP in our DFT code's place moved 7 barriers by 0.01 eV on average (0.3% of their size, and 0.02 eV at most), and 4 vacancies' formation energies by 0.01 eV on average (0.3% of their size, and 0.02 eV at most). The search can miss a lower path or form. Of 53 routes that a test searched again, twice as hard and with other potentials, 4 ended with a saddle or a resting form over 0.1 eV lower, and 2 with one that much higher, by up to 23% of the barrier. Binding energies are less sure in proportion. The denser mesh moved 7 of them by 0.03 eV on average (9% of their size, and 0.06 eV at most), and the larger cells moved 10 by 0.04 eV (10%, and 0.14 eV at most).", "host": {"name": "Al₃Sc", "structure": "Cu₃Au type", "space_group": "Pm-3m (221)", "r²SCAN lattice constants, Å": [4.087, 4.087, 4.087], "r²SCAN bulk modulus, GPa": 94, "supercell": "108 sites, at least 12.26 Å from their images", "formation energy, eV per atom": {"r²SCAN": -0.49, "PBEsol": -0.47, "RPBE": -0.44, "optB86b-vdW": -0.48}, "r²SCAN mean Bader charges, e": {"Al": -0.42, "Sc": 1.26}, "r²SCAN chemical potentials, in eV from the pure elements'": {"Al-rich": {"Al": 0.0, "Sc": -1.96}, "Sc-rich": {"Al": -0.65, "Sc": 0.0}}}, "values": {"migration barrier, eV": {"r²SCAN": 2.03, "PBEsol": 1.93, "RPBE": 1.9, "optB86b-vdW": 1.89}, "vacancy's formation energy, eV": {"against pure Al": {"r²SCAN": 1.51, "PBEsol": 1.57, "RPBE": 1.35, "optB86b-vdW": 1.45}, "Al-rich": {"r²SCAN": 1.51, "PBEsol": 1.57, "RPBE": 1.35, "optB86b-vdW": 1.45}, "Sc-rich": {"r²SCAN": 0.86, "PBEsol": 0.94, "RPBE": 0.76, "optB86b-vdW": 0.81}}, "activation energy with equilibrium vacancies, eV": {"Al-rich": {"r²SCAN": 3.42, "PBEsol": 3.39, "RPBE": 3.14, "optB86b-vdW": 3.24}, "Sc-rich": {"r²SCAN": 2.77, "PBEsol": 2.76, "RPBE": 2.56, "optB86b-vdW": 2.6}}, "binding energy of the lowest pair, eV": {"r²SCAN": 0.12, "PBEsol": 0.11, "RPBE": 0.11, "optB86b-vdW": 0.1}, "activation energy at a fixed concentration of vacancies, eV": {"r²SCAN": 1.91, "PBEsol": 1.82, "RPBE": 1.79, "optB86b-vdW": 1.79}, "r²SCAN binding energy of a pair 5.01 Å apart, partly with the quicker settings, eV": -0.1, "the path's highest hop that moves the guest": {"in which": "the guest moves 2.9 Å", "its top over the lowest pair, eV": {"r²SCAN": 2.03, "PBEsol": 1.93, "RPBE": 1.9, "optB86b-vdW": 1.89}}, "directions": "That barrier is for travel in all three dimensions.", "agreement": "r²SCAN, PBEsol, RPBE and optB86b-vdW put the migration barrier from 1.89 to 2.03 eV, a spread of 7% of r²SCAN's value."}, "rates": {"about": "Each is log₁₀ of a rate in s⁻¹, as ν exp(−E/kT) with that functional's energy. ν is 2.9 THz, the frequency in a sine-shaped well of the limiting hop's r²SCAN height, length and mass. That leaves out the entropy and the number of equivalent hops, which can add two or more decades, and an error of 0.1 eV is 0.75 decades at 400 °C.", "one pair's passages over the highest saddle": {"100 °C": {"r²SCAN": -14.9, "PBEsol": -13.6, "RPBE": -13.2, "optB86b-vdW": -13.0}, "400 °C": {"r²SCAN": -2.7, "PBEsol": -2.0, "RPBE": -1.8, "optB86b-vdW": -1.6}, "800 °C": {"r²SCAN": 2.9, "PBEsol": 3.4, "RPBE": 3.5, "optB86b-vdW": 3.6}}}, "the lowest form, in r²SCAN": {"form": "The guest is on a site of Al, 0.03 Å from its centre. Empty site: Al (4.1 Å from the guest).", "guest's nearest atoms' distances, Å": {"Al": [2.78, 2.78, 2.8, 2.8, 2.8, 2.8, 2.81, 2.81], "Sc": [2.88, 2.88, 2.94, 2.94]}, "guest's Bader charge, e": -1.31, "guest's Bader volume, Å³": 23.6, "guest's moment, μB": 0.0, "relaxation volume, Å³": 1.4, "atoms around the guest (x y z from it, Å)": "Al 1.94 0.00 -1.99; Al 1.94 0.00 1.99; Al -0.03 1.96 -1.99; Al -0.03 -1.96 -1.99; Al -0.03 -1.96 1.99; Al -0.03 1.96 1.99; Al -1.98 0.00 -1.99; Al -1.98 0.00 1.99; Sc 2.03 2.05 0.00; Sc 2.03 -2.05 0.00; Sc -2.10 -2.06 0.00; Sc -2.10 2.06 0.00"}, "the highest saddle, in r²SCAN": {"on a hop in which": "the guest moves 2.9 Å", "guest's nearest atoms' distances, Å": {"Al": [2.53, 2.53, 2.88, 2.88, 3.24, 3.24], "Sc": [2.74, 2.74]}, "guest's Bader charge, e": -1.38, "guest's Bader volume, Å³": 28.6, "guest's moment, μB": 0.48, "relaxation volume, Å³": -0.9, "atoms around the guest (x y z from it, Å)": "Al -2.21 0.88 0.88; Al 2.21 0.88 0.88; Sc 2.18 -1.17 -1.17; Sc -2.18 -1.17 -1.17; Al 0.00 0.82 2.77; Al 0.00 2.77 0.82; Al 0.00 -1.08 -3.06; Al 0.00 -3.06 -1.08"}, "path": {"about": "Energies here are r²SCAN's with the quicker settings, over form A, which is the lowest with the final ones. These hops can be repeated without end, and each round advances the guest by 2.36 Å along [1 -1 -1] on average.", "forms": {"A": {"energy, eV": 0.0, "form": "The guest is on a site of Al, 0.03 Å from its centre. Empty site: Al (4.1 Å from the guest)."}, "B": {"energy, eV": 0.71, "form": "The guest is on a site of Al, 0.01 Å from its centre. Empty site: Al (2.9 Å from the guest)."}, "C": {"energy, eV": 0.22, "form": "The guest is on a site of Al, 0.01 Å from its centre. Empty site: Al (5.0 Å from the guest)."}}, "hops": [{"from": "A", "to": "B", "in which": "an atom of Al moves 2.87 Å", "top, eV": 1.47}, {"from": "B", "to": "B", "in which": "the guest moves 2.9 Å", "top, eV": 2.16}, {"from": "B", "to": "A", "in which": "an atom of Al moves 2.87 Å", "top, eV": 1.47}, {"from": "A", "to": "C", "in which": "an atom of Al moves 2.84 Å", "top, eV": 1.1}, {"from": "C", "to": "C", "in which": "an atom of Al moves 2.85 Å", "top, eV": 1.35}, {"from": "C", "to": "A", "in which": "an atom of Al moves 2.84 Å", "top, eV": 1.1}]}, "run_times": ["r²SCAN relaxation of the perfect supercell, in our DFT code (108 atoms): 33 s on 16 vCPUs (AMD EPYC).", "r²SCAN single points at the full cutoff, on the fine mesh with a search for lower electronic states, and on the coarse mesh, in our DFT code, 5 runs (107 to 108 atoms): 338 to 982 s each on 16 vCPUs (AMD EPYC).", "single points in PBEsol, RPBE, optB86b-vdW, in our DFT code, 4 runs (107 to 108 atoms): 67 to 1,240 s each on 8 vCPUs (AMD EPYC).", "relaxations of a reference crystal or molecule in each functional, in our DFT code, 8 runs (1 to 4 atoms): 5 to 20 s each on 8 vCPUs (AMD EPYC).", "a search for forms and paths with the learned potential PET-OMat-S 1.0, which only proposes structures (107 atoms): 508 s on 8 vCPUs (AMD EPYC).", "a stretch of the search for the lowest path, which is many r²SCAN relaxations and elastic bands, in our DFT code, 2 runs (107 atoms): 1,556 to 2,954 s each on 16 vCPUs (AMD EPYC).", "a search for single sites' forms with the learned potential PET-OMat-S 1.0, which only proposes structures, 2 runs (107 to 108 atoms): 31 to 114 s each on 4 vCPUs (Intel Xeon).", "r²SCAN relaxations of one site, in our DFT code, 2 runs (107 to 108 atoms): 89 to 121 s each on 8 vCPUs (AMD EPYC)."]}